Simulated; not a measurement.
{"film": "Mo", "face": "Mo(110)", "precursor": "Mo(N(CH3)2)4", "co_reactants": ["SiH(CH3)3"], "about": "A calculated cycle of thermal atomic layer deposition (ALD), in growth on one face of the film itself, so it says nothing of nucleation on another material. Its values are calculated, and use a measurement only where they say so. The precursor and the process may never have been tried, and volatility wasn't calculated. * marks an adsorbed species, (g) a gas and (s) a solid. Formulas show which atoms are joined, and no multiple bonds.", "caveat": "In rev-vdW-DF2's tests of this slab with Cl, CO and an adatom, a finer k-mesh than the energies' moved an energy of adsorption by up to 0.03 eV (1.5%), a wider cell (where the site was the same) by 0.02 eV (0.8%), and more held layers by 0.02 eV (0.9%), where the percentages are of those energies' mean size.", "series": ["Thermal ALD on Mo(110) with SiH(CH3)3, in which the metal's precursor changes", "Thermal ALD on Mo(110) from Mo(N(CH3)2)4, in which the co-reactant changes", "Thermal ALD from Mo(N(CH3)2)4 and SiH(CH3)3, in which the film or its face changes"], "conditions": "Mo(N(CH3)2)4 at 10 Pa for 2 s, then SiH(CH3)3 at 100 Pa for 10 s, each followed by 5 s in vacuum.", "method": {"slab": "The slab was cut from the crystal at rev-vdW-DF2's lattice (a = 3.149 Å), and is 6.7 Å thick, with its lowest 50% of atoms held.", "dft": "Plane-wave PAW DFT in our DFT code. Each adsorbed fragment and each step was calculated alone on a slab about 11 to 14 Å wide. Learned potentials proposed poses and paths, and rev-vdW-DF2 gave the structures and the adsorbates' harmonic vibrations. r²SCAN+rVV10, optB88-vdW and RPBE are single points on those. optB88-vdW is close kin to rev-vdW-DF2, so their agreement shows little. RPBE has no dispersion, and can leave a molecule unbound on those structures, which acts as a false barrier to its landing, so its kinetics means little for bulky precursors.", "network": "The steps were listed by rule: the loss of each ligand, the scissions of small fragments, chosen transfers of H and of ligands, and the ways to volatile products. A step outside that list may be faster. A metal complex or silane that any of our cycles doses is taken only in the pose in which it lands, even where a step makes it on the face. Some have a form that is lower by 0.2 to about 2 eV, so such a step can be far too slow. A larger ligand breaks down only by the one or two routes that a rough search with the learned potential PET-MAD found easiest, and takes H in one order. That choice matters: for one Ru precursor, adding other cycles' carbon fragments cut the growth 7 to 600 times, and the precursor's own deposition thousands of times.", "rates": "Harmonic transition-state theory, on the adsorbates' own modes less a saddle's lowest, with those under 50 cm⁻¹ raised to that, and ideal gases with their full entropy. There's no tunnelling, and equivalent paths count once. Diffusion and a molecule's landing in its adsorbed state are assumed to have no barrier. An atom joins or leaves a solid, with no barrier, as a bare adatom. On a flat face a lone one usually lies well above the solid, so the last ligand may leave more easily at a real step or island. A metal atom can also do so with one of the face's O, as at a kink, and in a further run with one halogen. Either can give etching, which may or may not be real. Where DFT's layers of a compound film's own elements, or of Al or Zn, gather into islands, atoms also pass straight between those and the solids, which can speed etching as well as growth, though a step's values are a lone adatom's. Other atoms first have to leave theirs.", "simulation": "Our own mean-field rate equations, with 15 sites a nm² and nothing fitted to measurements, ran from the clean face for up to 100 cycles. Residues can go on building up for thousands, so even a growth that isn't marked as still changing may later fall, or stop. By-products never return, one with a metal, Si or B but no C or H leaves no faster than its vapour pressure in that functional allows (where it isn't also a reactant, and the calculated solids and 100 Pa of O2 can make it up; RPBE's is often many powers of ten above the others', and can give false etching), and the face keeps its structure. In a cycle, residues stay on top and block the face, and a solid that their chemical potentials favour is only noted. The precursor was also run by itself, on the steps that all its cycles on this face share, and once more with its metal's carbides, nitrides, oxides and phosphides free to grow and one atomic layer of the film within reach. Any carbon of its own can also become graphite, with no barrier, in a third such run, and in no other. In those three its own O, and its N except on a nitride, are crowded as its other fragments are. No other solid has a surface of its own, so the model can miss the growth of an oxide that ends a real window. The cycles ended sooner only where they repeated exactly, or were very slow to integrate. Any others are marked as still changing if their deposit varied by over 5% plus 0.005 atoms a nm² in the last 30, unless they swing. A swing's mean can depend on the time steps. Si or B that nothing takes up stays adsorbed, so its dose limits itself by assumption. Bare foreign adatoms that are under 1e-20 a site name no solid, unless the face also holds islands of them, or bare carbon chains.", "crowding": "A fragment's binding weakens as in DFT's layers of it, or of one with the same two or more atoms other than H, and steeply beyond the densest, which a small cell can make too sharp for a large ligand. Any other, and NH3, is raised by the layer's spreading pressure times its van der Waals footprint, and if it's volatile by at most its binding. Any attraction in DFT's layers is left out, unless single atoms gather into islands. A gas with a calculated vapour pressure counts as volatile above 1e-4 Pa, a sharp switch that can itself start or stop the growth. Only this cycle's own layers lend their curves, so another cycle on this face may crowd the same fragment differently. A molecule that may lie on top of the layer takes almost no room, so one that evaporates slowly can pile up past a layer. A metal complex's saddle is raised as its reactants are, and any other by the mean of its two sides. There are no hydrogen bonds between unlike species, so NH3 and H2O are hindered too much. In 5678 of our rev-vdW-DF2 calculations of a fragment or a saddle in a layer of another, made after this rule was chosen, the mean rise was 0.52 eV, and 0.80 eV by this rule, whose mean error was 0.50 eV (77% of the rises' mean size). 40% of those layers were of O, CO, Cl or F, and 75% on pure metals. A full layer can jam, since a step's products need their whole size in it, which can give a false lack of growth. Growth can be very sensitive to those sizes: making one residue 7% smaller cut one cycle's a hundredfold, and giving fragments that differ only in H their own sizes, in place of one, moved some onsets by over 200 K, in several functionals alike. The model also assumes that H crowds only H, that bare metal atoms crowd only each other, that a co-reactant's own O, N, halogen, Si, B, Al or Zn species crowd only each other (but for O beside a halide or oxide precursor), and that all the rest crowd each other. In DFT's layers those groups do crowd each other. The assumption stands in for a real layer's defects and for reactions on top of it, so the groups' amounts can add up to more than a real face holds. One further run has a single group. Where a layer was calculated in two cells, and its lone fragment binds more strongly in the wider one than in the narrower, that gain is left out, as is any smaller repulsion."}, "checks_against_measurements": ["This model missed our pass mark against published processes (70% of each outcome right, and temperatures within 50 K, better than guessing their median and 75% in order). So did an earlier version, whose cases guided its changes. It ran at its own doses, on flat faces, and is fitted to no case, but wasn't built blind to any. Growth counted, self-limited or not, at any temperature that the paper tried, unless one foreign solid stayed favoured. The figures are rev-vdW-DF2's. Its new cases are too few for a pass. Of 6 processes that grew the metal, it grew it in 3, but all of those are just old cases with one more dose. In 6 that grew an oxide or a nitride, it grew no metal, but nothing else either. For 7 precursors, its temperatures of decomposition were a mean 219 K from the published ones (42% of the absolute temperature; +162 K with its sign), or 120 K (23%; +40 K) if their carbon can become graphite, against 85 K for guessing their median. Many of the published ones are only upper bounds, and one is disputed. On the old cases, which are no test of the changes, it grew the metal in 19 of the 24 that did (RPBE in 4, and rev-vdW-DF2 in 2 if every adsorbate crowds every other), and wrongly in 3 of the 11 that didn't. It was off by 78 K (16%; +58 K) in 18 lowest reported temperatures of growth, against 47 K for guessing, and by 267 K (50%; +255 K) in 8 of decomposition, or 126 K (24%; +37 K) with graphite, against 86 K. Temperatures outside 50 to 650 °C count as those ends, and without graphite 9 of the 15 precursors didn't decompose below 650 °C. Most of the processes that grew the metal burn the ligands of Ru, Rh or Ir, and none confirms the model's growth from a chloride, or of a silicide or an aluminide.", "Against the tabulated enthalpies of 26 whole reactions of 12 precursors (halides, carbonyls and RuO₄), for each molecule of precursor, the mean absolute error was 1.57 eV (47% of the mean size) in rev-vdW-DF2, 1.59 (47%) in r²SCAN+rVV10, 1.94 (57%) in optB88-vdW and 1.76 (52%) in RPBE. Every one was too far uphill in every method, so the methods' spread doesn't show this error. VASP repeated three of them in all but RPBE, and was a further 0.05 to 0.36 eV uphill (2% to 13% of the error). In rev-vdW-DF2, 93 differences between them of over 0.3 eV (5.1 on average) were 15% off, and 95% had the right sign. So rev-vdW-DF2 missed our pass mark (0.5 eV and 15%). For 3 that burn two precursors' ligands, the mean absolute error was 5.53 eV (8.9% of the mean size) in rev-vdW-DF2, 4.46 (7.1%) in r²SCAN+rVV10, 5.67 (9.1%) in optB88-vdW and 4.88 (7.8%) in RPBE. So rev-vdW-DF2 missed our pass mark (the same).", "Against 15 barriers of small molecules on Ru, Rh, Ir and NiAl, derived from measurements (three are those of functionals that match molecular beams, one of them RPBE), the mean absolute error was 0.41 eV (46% of the mean size) in rev-vdW-DF2, 0.50 (55%) in r²SCAN+rVV10, 0.35 (39%) in optB88-vdW and 0.16 (18%) in RPBE. On average rev-vdW-DF2 put the 7 from the gas 0.56 eV (77%) too low, the 5 splittings on the surface 0.29 eV (31%) too low and the 3 recombinations 0.28 eV (22%) too high. In rev-vdW-DF2, 29 differences between them of over 0.2 eV (0.87 on average) were 58% off, and 86% had the right sign. So rev-vdW-DF2 missed our pass mark (0.2 eV and 25%, with differences under 50% off and 85% right in sign). RPBE met it. Trends between faces are barely tested. No measured case had a halogen, a precursor or a large ligand, or was on Mo or a silicide.", "Against 9 binding energies of H, O and small molecules on Ru, Rh and Ir, derived from measurements, the mean absolute error was 0.33 eV (29% of the mean size) in rev-vdW-DF2, 0.49 (43%) in r²SCAN+rVV10, 0.33 (29%) in optB88-vdW and 0.29 (25%) in RPBE. In rev-vdW-DF2, all of them were too strong. RPBE's error is mostly that of NH₃ and two alkanes, which it binds too weakly or not at all. In rev-vdW-DF2, 7 differences between them of over 0.2 eV (0.61 on average) were 25% off, and 100% had the right sign. So rev-vdW-DF2 missed our pass mark (0.2 eV and 25%, with differences under 50% off and 85% right in sign). Trends between faces are barely tested. No measured case had a halogen, a precursor or a large ligand, or was on Mo or a compound."], "this_network": {"fragments": 67, "steps": {"with a saddle": 101, "with no saddle on their lowest proposed path": 2, "with an estimated top": 6, "dropped, since a fragment of theirs falls apart by itself": 1}, "layers": 15}, "how_steps_are_given": "Each functional's list is the reaction energy and the barrier (electronic, in eV), and log10 of the rate constant per second at 200, 300 and 400 °C. All are for the bare face, and count from reactants that lie apart, so crowding changes them. A rate is the constant times each reactant's coverage, and a landing's is for one site at its dose's pressure. The bonds and the prefactor are rev-vdW-DF2's, and the prefactor goes with the electronic barrier at 300 °C. The lists of fastest steps rank only scissions, chosen transfers and desorption, and not additions or most other reverse steps, which may be faster.", "cycle": {"simulation": "rev-vdW-DF2's at 400 °C", "outcome": "no growth of Mo, with solid C favoured", "route": "A closed route for one unit of film, which doesn't run at any useful rate. It's pieced together from the commonest steps in any of that simulation's cycles, with a preference for taking up a co-reactant and for ordinary by-products.", "net": {"reaction": "Mo(N(CH3)2)4(g) + 4 SiH(CH3)3(g) → Mo(s) + 4 Si(CH3)3(N(CH3)2)(g) + 2 H2(g)", "electronic energy, and free energy at 200, 300 and 400 °C with each gas at 1 bar, in eV": {"rev-vdW-DF2": [-3.09, -3.62, -3.73, -3.85], "r²SCAN+rVV10": [-3.23, -3.76, -3.87, -3.99], "optB88-vdW": [-2.94, -3.47, -3.58, -3.7], "RPBE": [-2.31, -2.84, -2.95, -3.07]}, "agreement": "The functionals agree on the sign at 300 °C, where they differ by up to 0.92 eV, or 26% of its mean size.", "by_other_methods": {"about": "Enthalpy at 298 K, partly from measurement. The gases and the solid's free atoms are in each method, in Gaussians, with rev-vdW-DF2's vibrations. The atoms condense by their elements' measured enthalpies of sublimation (CRC Handbook, 2000), and a compound forms from its elements in rev-vdW-DF2. It has no spin–orbit coupling, whose lowering of a heavy atom would put deposition further downhill. No rate or simulation uses it. Against the tabulated enthalpies of 12 reductions of gaseous halides and oxides by H₂, the mean absolute error was 0.46 eV (20% of the mean size) in ωB97M-V, 0.55 (23%) in ωB97M(2) and 0.35 (15%) in CCSD(T). So ωB97M-V missed our pass mark (0.5 eV and 15%). On the 26 reactions by which the slabs' methods were checked, the mean absolute error was 0.72 eV (21% of the mean size) in ωB97M-V, 0.85 (25%) in ωB97M(2) and 0.32 (9.4%) in CCSD(T). On the 3 that burn ligands, the mean absolute error was 1.68 eV (2.7% of the mean size) in ωB97M-V, 1.68 (2.7%) in ωB97M(2) and 0.32 (2.1%) in CCSD(T) (on the 1 that gave a value). No scored case had Rh or Ir.", "enthalpy_at_25_°C_eV": {"CCSD(T)": -4.07, "ωB97M-V": -4.36, "ωB97M(2)": -3.84}}}, "doses": [{"dose": "Mo(N(CH3)2)4", "sum": "Mo(N(CH3)2)4(g) + 12 SiCH3* → Mo(s) + 4 Si(CH3)3(N(CH3)2)(g) + 8 Si*", "steps": [{"step": "Mo(N(CH3)2)4(g) → Mo(N(CH3)2)4*", "rev-vdW-DF2": [-4.01, 0.0, 3.7, 3.6, 3.6], "r²SCAN+rVV10": [-4.4, 0.0, 3.7, 3.6, 3.6], "optB88-vdW": [-3.98, 0.0, 3.7, 3.6, 3.6], "RPBE": [-0.48, 0.0, -0.5, -1.3, -1.8]}, {"step": "Mo(N(CH3)2)4* → Mo(N(CH3)2)3* + N(CH3)2*", "rev-vdW-DF2": [-1.55, 0.05, 12.4, 12.5, 12.6], "r²SCAN+rVV10": [-1.57, 0.05, 12.4, 12.5, 12.5], "optB88-vdW": [-1.57, 0.04, 12.5, 12.6, 12.6], "RPBE": [-2.1, 0.0, 13.0, 13.1, 13.1], "bonds_at_the_saddle": "Mo–N 2.77 Å", "log10_prefactor": 12.9}, {"step": "Mo(N(CH3)2)3* → Mo(N(CH3)2)2* + N(CH3)2*", "rev-vdW-DF2": [-0.82, 0.54, 7.4, 8.4, 9.0], "r²SCAN+rVV10": [-0.87, 0.54, 7.3, 8.3, 9.0], "optB88-vdW": [-0.78, 0.54, 7.3, 8.3, 9.0], "RPBE": [-0.64, 0.5, 7.8, 8.7, 9.3], "bonds_at_the_saddle": "Mo–N 2.90 Å", "log10_prefactor": 13.1}, {"step": "Mo(N(CH3)2)2* → Mo(N(CH3)2)* + N(CH3)2*", "rev-vdW-DF2": [0.57, 0.98, 3.0, 4.8, 6.0], "r²SCAN+rVV10": [0.59, 1.0, 2.8, 4.6, 5.9], "optB88-vdW": [0.59, 0.99, 2.9, 4.7, 6.0], "RPBE": [0.6, 1.04, 2.4, 4.3, 5.6], "bonds_at_the_saddle": "Mo–N 2.90 Å", "log10_prefactor": 13.4}, {"step": "Mo(N(CH3)2)* → Mo* + N(CH3)2*", "rev-vdW-DF2": [-0.13, 0.48, 7.9, 8.7, 9.4], "r²SCAN+rVV10": [-0.15, 0.46, 8.1, 9.0, 9.5], "optB88-vdW": [-0.12, 0.48, 7.9, 8.7, 9.3], "RPBE": [-0.07, 0.55, 7.1, 8.1, 8.8], "bonds_at_the_saddle": "Mo–N 2.54 Å", "log10_prefactor": 13.0}, {"step": "SiCH3* → CH3* + Si*", "times": "8", "rev-vdW-DF2": [-0.04, 1.19, 0.0, 2.1, 3.6], "r²SCAN+rVV10": [-0.04, 1.3, -1.1, 1.2, 2.8], "optB88-vdW": [0.03, 1.23, -0.4, 1.8, 3.3], "RPBE": [0.34, 1.48, -3.0, -0.4, 1.5], "bonds_at_the_saddle": "C–Si 2.20 Å", "log10_prefactor": 12.6}, {"step": "SiCH3* + CH3* → Si(CH3)2*", "times": "4", "rev-vdW-DF2": [0.9, 1.12, 0.5, 2.7, 4.2], "r²SCAN+rVV10": [0.99, 1.21, -0.4, 1.9, 3.5], "optB88-vdW": [0.83, 1.08, 0.9, 3.0, 4.4], "RPBE": [0.81, 1.09, 0.8, 2.9, 4.4], "bonds_at_the_saddle": "C–Si 2.20 Å", "log10_prefactor": 12.5}, {"step": "Si(CH3)2* + CH3* → Si(CH3)3*", "times": "4", "rev-vdW-DF2": [0.39, 0.88, 2.9, 4.5, 5.7], "r²SCAN+rVV10": [0.43, 0.93, 2.3, 4.0, 5.3], "optB88-vdW": [0.31, 0.86, 3.1, 4.7, 5.8], "RPBE": [0.32, 0.93, 2.3, 4.1, 5.3], "bonds_at_the_saddle": "Si–C 2.30 Å", "log10_prefactor": 12.2}, {"step": "Si(CH3)3* + N(CH3)2* → Si(CH3)3(N(CH3)2)*", "times": "4", "note": "Its top isn't a converged saddle, but is held where a learned potential's was.", "rev-vdW-DF2": [1.07, 2.01, -8.2, -4.6, -2.0], "r²SCAN+rVV10": [1.14, 2.09, -9.1, -5.3, -2.6], "optB88-vdW": [0.92, 2.01, -8.2, -4.6, -2.0], "RPBE": [0.91, 2.19, -10.2, -6.2, -3.4], "log10_prefactor": 13.1}, {"step": "Si(CH3)3(N(CH3)2)* → Si(CH3)3(N(CH3)2)(g)", "times": "4", "rev-vdW-DF2": [1.11, 1.11, 6.9, 8.9, 10.2], "r²SCAN+rVV10": [1.32, 1.32, 4.7, 7.0, 8.7], "optB88-vdW": [1.18, 1.18, 6.2, 8.3, 9.7], "RPBE": [-0.48, 0.0, 13.0, 13.1, 13.1], "log10_prefactor": 18.7}, {"step": "Mo* → Mo(s)", "reaction_energy_eV": {"rev-vdW-DF2": -1.12, "r²SCAN+rVV10": -1.18, "optB88-vdW": -1.03, "RPBE": -0.99}}]}, {"dose": "SiH(CH3)3", "sum": "4 SiH(CH3)3(g) + 8 Si* → 12 SiCH3* + 2 H2(g)", "steps": [{"step": "SiH(CH3)3(g) → SiH(CH3)3*", "times": "4", "rev-vdW-DF2": [-0.42, 0.0, 5.0, 4.9, 4.9], "r²SCAN+rVV10": [-0.55, 0.0, 5.0, 4.9, 4.9], "optB88-vdW": [-0.48, 0.0, 5.0, 4.9, 4.9], "RPBE": [0.44, 0.44, -2.6, -1.7, -1.0]}, {"step": "SiH(CH3)3* → Si(CH3)3* + H*, with no saddle by assumption", "times": "4", "note": "Many starts of SiH(CH3)3* fell apart as they relaxed on the learned potential PET-MAD, so the simulation lets it split and rejoin with no saddle, beside any path that has one. DFT didn't test that.", "reaction_energy_eV": {"rev-vdW-DF2": -1.48, "r²SCAN+rVV10": -1.64, "optB88-vdW": -1.29, "RPBE": -1.11}}, {"step": "Si(CH3)3* → Si(CH3)2* + CH3*", "times": "4", "rev-vdW-DF2": [-0.39, 0.49, 7.9, 8.8, 9.4], "r²SCAN+rVV10": [-0.43, 0.5, 7.8, 8.7, 9.3], "optB88-vdW": [-0.31, 0.55, 7.3, 8.3, 8.9], "RPBE": [-0.32, 0.61, 6.7, 7.7, 8.5], "bonds_at_the_saddle": "Si–C 2.30 Å", "log10_prefactor": 13.1}, {"step": "Si(CH3)2* → SiCH3* + CH3*", "times": "4", "rev-vdW-DF2": [-0.9, 0.22, 10.5, 10.9, 11.1], "r²SCAN+rVV10": [-0.99, 0.22, 10.5, 10.9, 11.2], "optB88-vdW": [-0.83, 0.25, 10.2, 10.6, 10.9], "RPBE": [-0.81, 0.28, 9.8, 10.3, 10.7], "bonds_at_the_saddle": "C–Si 2.20 Å", "log10_prefactor": 12.8}, {"step": "CH3* + Si* → SiCH3*", "times": "8", "rev-vdW-DF2": [0.04, 1.23, 0.2, 2.5, 4.2], "r²SCAN+rVV10": [0.04, 1.34, -1.0, 1.5, 3.3], "optB88-vdW": [-0.03, 1.2, 0.5, 2.7, 4.3], "RPBE": [-0.34, 1.14, 1.1, 3.3, 4.8], "bonds_at_the_saddle": "C–Si 2.20 Å", "log10_prefactor": 13.3}, {"step": "2 H* → H2*, with no saddle by assumption", "times": "2", "note": "Many starts of H2* fell apart as they relaxed on the learned potential PET-MAD, so the simulation lets it split and rejoin with no saddle, beside any path that has one. DFT didn't test that.", "reaction_energy_eV": {"rev-vdW-DF2": 1.01, "r²SCAN+rVV10": 1.13, "optB88-vdW": 0.99, "RPBE": 0.95}}, {"step": "H2* → H2(g)", "times": "2", "rev-vdW-DF2": [0.4, 0.4, 10.5, 11.1, 11.6], "r²SCAN+rVV10": [0.49, 0.49, 9.5, 10.3, 10.9], "optB88-vdW": [0.35, 0.35, 11.0, 11.6, 11.9], "RPBE": [0.21, 0.21, 12.6, 12.8, 13.0], "log10_prefactor": 14.7}]}]}, "competing_reactions": {"fastest_steps_of_each_reactant_and_ligand": {"Mo(N(CH3)2)4*": [{"step": "Mo(N(CH3)2)4* → Mo(N(CH3)2)3* + N(CH3)2*", "values": "as above"}, {"step": "Mo(N(CH3)2)4* → Mo(CH3NCH2)(N(CH3)2)3* + H*", "rev-vdW-DF2": [-1.2, 0.39, 10.0, 10.6, 10.9], "r²SCAN+rVV10": [-1.3, 0.44, 9.6, 10.2, 10.6], "optB88-vdW": [-1.07, 0.45, 9.4, 10.0, 10.5], "RPBE": [-1.12, 0.21, 11.9, 12.1, 12.3], "bonds_at_the_saddle": "C–H 1.51 Å", "log10_prefactor": 14.0}, {"step": "Mo(N(CH3)2)4* + H* → Mo(N(CH3)2)3* + HN(CH3)2*", "rev-vdW-DF2": [-0.8, 1.39, -1.6, 1.0, 2.8], "r²SCAN+rVV10": [-0.75, 1.47, -2.4, 0.3, 2.2], "optB88-vdW": [-0.86, 1.42, -2.0, 0.6, 2.5], "RPBE": [-1.62, 1.33, -1.0, 1.5, 3.2], "bonds_at_the_saddle": "Mo–N 2.28 Å, N–H 1.35 Å", "log10_prefactor": 13.2}, {"step": "Mo(N(CH3)2)4* → Mo(N(CH3)2)4(g)", "rev-vdW-DF2": [4.01, 4.01, -20.4, -13.1, -7.9], "r²SCAN+rVV10": [4.4, 4.4, -24.6, -16.5, -10.9], "optB88-vdW": [3.98, 3.98, -20.1, -12.8, -7.7], "RPBE": [0.48, 0.48, 13.0, 13.1, 13.1], "log10_prefactor": 22.2}], "SiH(CH3)3*": [{"step": "SiH(CH3)3* → Si(CH3)3* + H*, with no saddle by assumption", "values": "as above"}, {"step": "SiH(CH3)3* → SiH(CH3)3(g)", "rev-vdW-DF2": [0.42, 0.42, 11.4, 12.1, 12.6], "r²SCAN+rVV10": [0.55, 0.55, 10.1, 11.0, 11.6], "optB88-vdW": [0.48, 0.48, 10.8, 11.6, 12.1], "RPBE": [-0.44, 0.0, 13.0, 13.1, 13.1], "log10_prefactor": 15.8}, {"step": "SiH(CH3)3* → Si(CH3)3* + H*", "note": "Its top isn't a converged saddle, but is held where a learned potential's was.", "rev-vdW-DF2": [-1.48, 0.17, 9.8, 10.1, 10.2], "r²SCAN+rVV10": [-1.64, 0.15, 10.0, 10.2, 10.4], "optB88-vdW": [-1.29, 0.22, 9.2, 9.6, 9.8], "RPBE": [-1.11, 0.32, 8.2, 8.7, 9.1], "log10_prefactor": 11.5}], "N(CH3)2*": [{"step": "N(CH3)2* → CH3NCH2* + H*", "rev-vdW-DF2": [-0.8, 0.67, 7.1, 8.1, 8.8], "r²SCAN+rVV10": [-0.91, 0.65, 7.3, 8.3, 8.9], "optB88-vdW": [-0.7, 0.78, 5.9, 7.1, 8.0], "RPBE": [-0.68, 0.76, 6.1, 7.3, 8.1], "bonds_at_the_saddle": "C–H 1.40 Å", "log10_prefactor": 14.0}]}, "the_precursor_alone": {"about": "One dose and purge of the precursor on the clean face at 400 °C, in rev-vdW-DF2's simulation.", "gases_given_off_less_taken_up_per_nm2": {"H2(g)": 12, "Mo(N(CH3)2)4(g)": -1.0, "N2(g)": 0.11}, "left_on_each_nm2": {"N*": 3.9, "C2*": 3.8, "C*": 0.65}, "one_of_its_routes": "Mo(N(CH3)2)4(g) → Mo(s) + 12 H2(g) + 4 C2* + 4 N*", "steps": [{"step": "Mo(N(CH3)2)4(g) → Mo(N(CH3)2)4*", "values": "as above"}, {"step": "Mo(N(CH3)2)4* → Mo(N(CH3)2)3* + N(CH3)2*", "values": "as above"}, {"step": "Mo(N(CH3)2)3* → Mo(N(CH3)2)2* + N(CH3)2*", "values": "as above"}, {"step": "Mo(N(CH3)2)2* → Mo(CH3NCH2)(N(CH3)2)* + H*", "rev-vdW-DF2": [-0.77, 0.82, 5.5, 6.7, 7.5], "r²SCAN+rVV10": [-0.88, 0.84, 5.3, 6.5, 7.4], "optB88-vdW": [-0.64, 0.95, 4.1, 5.6, 6.6], "RPBE": [-0.55, 1.03, 3.3, 4.9, 6.0], "bonds_at_the_saddle": "C–H 1.37 Å", "log10_prefactor": 13.9}, {"step": "Mo(CH3NCH2)(N(CH3)2)* → Mo(N(CH3)2)* + CH3NCH2*", "rev-vdW-DF2": [0.54, 0.98, 2.6, 4.5, 5.8], "r²SCAN+rVV10": [0.56, 1.04, 2.1, 4.0, 5.3], "optB88-vdW": [0.53, 0.95, 2.9, 4.7, 6.0], "RPBE": [0.47, 0.94, 3.2, 4.9, 6.1], "bonds_at_the_saddle": "Mo–N 2.92 Å", "log10_prefactor": 13.1}, {"step": "Mo(N(CH3)2)* → Mo* + N(CH3)2*", "values": "as above"}, {"step": "N(CH3)2* → CH3NCH2* + H*", "times": "3", "values": "as above"}, {"step": "CH3NCH2* → CH3NCH* + H*", "times": "4", "rev-vdW-DF2": [-0.65, 0.35, 10.7, 11.2, 11.5], "r²SCAN+rVV10": [-0.75, 0.35, 10.7, 11.2, 11.5], "optB88-vdW": [-0.62, 0.38, 10.4, 10.9, 11.3], "RPBE": [-0.59, 0.38, 10.4, 10.9, 11.3], "bonds_at_the_saddle": "C–H 1.55 Å", "log10_prefactor": 14.3}, {"step": "CH3NCH* → CH3N* + CH*", "times": "4", "rev-vdW-DF2": [-1.0, 0.79, 5.2, 6.6, 7.6], "r²SCAN+rVV10": [-1.09, 0.85, 4.6, 6.1, 7.2], "optB88-vdW": [-1.04, 0.75, 5.6, 7.0, 7.9], "RPBE": [-1.05, 0.79, 5.2, 6.6, 7.6], "bonds_at_the_saddle": "C–N 1.96 Å", "log10_prefactor": 13.5}, {"step": "CH3N* → CH2N* + H*", "times": "4", "rev-vdW-DF2": [-0.17, 0.48, 8.4, 9.0, 9.5], "r²SCAN+rVV10": [-0.22, 0.47, 8.4, 9.0, 9.5], "optB88-vdW": [-0.12, 0.54, 7.6, 8.4, 9.0], "RPBE": [-0.05, 0.58, 7.2, 8.1, 8.7], "bonds_at_the_saddle": "C–H 1.56 Å", "log10_prefactor": 13.2}, {"step": "CH2N* → HCN* + H*", "times": "4", "rev-vdW-DF2": [-0.71, 0.38, 10.4, 10.9, 11.2], "r²SCAN+rVV10": [-0.86, 0.31, 11.2, 11.5, 11.8], "optB88-vdW": [-0.62, 0.48, 9.3, 10.0, 10.5], "RPBE": [-0.59, 0.49, 9.3, 9.9, 10.4], "bonds_at_the_saddle": "C–H 1.35 Å", "log10_prefactor": 14.2}, {"step": "HCN* → CN* + H*", "times": "4", "rev-vdW-DF2": [-0.12, 1.12, 2.9, 4.8, 6.1], "r²SCAN+rVV10": [-0.18, 1.14, 2.7, 4.6, 5.9], "optB88-vdW": [-0.11, 1.14, 2.7, 4.6, 5.9], "RPBE": [-0.08, 1.16, 2.5, 4.4, 5.8], "bonds_at_the_saddle": "C–H 1.65 Å", "log10_prefactor": 14.6}, {"step": "CN* → C* + N*", "times": "4", "rev-vdW-DF2": [-0.51, 1.45, -1.8, 0.8, 2.7], "r²SCAN+rVV10": [-0.58, 1.51, -2.5, 0.3, 2.2], "optB88-vdW": [-0.52, 1.43, -1.6, 1.0, 2.8], "RPBE": [-0.43, 1.41, -1.4, 1.2, 3.0], "bonds_at_the_saddle": "C–N 1.88 Å", "log10_prefactor": 13.6}, {"step": "CH* → C* + H*", "times": "4", "rev-vdW-DF2": [-0.01, 1.11, 2.3, 4.2, 5.5], "r²SCAN+rVV10": [-0.03, 1.18, 1.5, 3.5, 4.9], "optB88-vdW": [0.04, 1.17, 1.6, 3.6, 5.0], "RPBE": [0.16, 1.24, 0.9, 3.0, 4.5], "bonds_at_the_saddle": "C–H 1.53 Å", "log10_prefactor": 13.9}, {"step": "2 C* → C2*", "times": "4", "rev-vdW-DF2": [-0.13, 1.65, -4.3, -1.3, 0.9], "r²SCAN+rVV10": [-0.1, 1.72, -5.0, -1.9, 0.4], "optB88-vdW": [-0.21, 1.57, -3.5, -0.6, 1.4], "RPBE": [-0.35, 1.39, -1.5, 1.1, 2.8], "bonds_at_the_saddle": "C–C 2.06 Å", "log10_prefactor": 13.2}, {"step": "2 H* → H2*, with no saddle by assumption", "times": "12", "values": "as above"}, {"step": "H2* → H2(g)", "times": "12", "values": "as above"}, {"step": "Mo* → Mo(s)", "values": "as above"}]}, "by_thermodynamics": {"about": "Each reactant's most favourable overall reaction by itself or with the film, whatever its rate, among the calculated solids and this network's gases, by rev-vdW-DF2's free energy at 300 °C.", "Mo(N(CH3)2)4": {"reaction": "23 Mo(s) + Mo(N(CH3)2)4(g) → 8 Mo2C(s) + 4 Mo2N(s) + 12 H2(g)", "electronic energy, and free energy at 200, 300 and 400 °C with each gas at 1 bar, in eV": {"rev-vdW-DF2": [-6.61, -15.47, -16.73, -18.03], "r²SCAN+rVV10": [-4.98, -13.84, -15.09, -16.4], "optB88-vdW": [-6.14, -14.99, -16.25, -17.55], "RPBE": [-2.38, -11.24, -12.49, -13.79]}, "agreement": "The functionals agree on the sign at 300 °C, where they differ by up to 4.24 eV, or 28% of its mean size."}, "SiH(CH3)3": {"reaction": "9 Mo(s) + SiH(CH3)3(g) → Mo3Si(s) + 3 Mo2C(s) + 5 H2(g)", "electronic energy, and free energy at 200, 300 and 400 °C with each gas at 1 bar, in eV": {"rev-vdW-DF2": [-0.71, -3.59, -4.0, -4.42], "r²SCAN+rVV10": [-0.13, -3.01, -3.42, -3.84], "optB88-vdW": [-0.32, -3.21, -3.61, -4.04], "RPBE": [0.43, -2.45, -2.85, -3.28]}, "agreement": "The functionals agree on the sign at 300 °C, where they differ by up to 1.15 eV, or 33% of its mean size."}}, "decomposition_in_the_gas": {"method": "Single points in Gaussian bases in our DFT code, on PBE0-D3(BJ) structures, for the single steps that a search with the learned potential OrbMol-v2 found likeliest. Saddles have transition-state theory's rates, and bonds that break without one a ceiling, from rejoining at every collision. The rates are for 10 Pa of the vapour in 100 Pa of N2, and are forward ones alone, so less is lost where the products rejoin. Surfaces, chains and routes of several steps aren't counted, and can be far faster. Against 5 measured rates of silanes' and aluminium alkyls' eliminations at high pressure, the rates were off by a mean factor of 18.1 in ωB97M-V, 19.8 in PBE0-D3(BJ) and 86.0 in r²SCAN-D4. As free-energy barriers, in ωB97M-V, 8 differences between them of over 0.2 eV (0.68 on average) were 29% off, and 100% had the right sign. So ωB97M-V missed our pass mark (tenfold, with differences under 50% off and 85% right in sign). No transition metal's rate was checked, nor the slowing at low pressure. These rates aren't in the simulation.", "Mo(N(CH3)2)4": {"fastest_at_400_°C": "Mo(N(CH3)2)4 → Mo(N(CH3)2)3(CH3N) + CH3", "log10 of a ceiling on the calculated channels' forward rate per second at 200, 300 and 400 °C": {"ωB97M-V": [-1.0, 2.5, 5.1], "PBE0-D3(BJ)": [0.7, 4.1, 6.2], "r²SCAN-D4": [4.8, 6.6, 6.8], "ωB97M(2)": [0.7, 4.1, 6.2]}}, "SiH(CH3)3": {"fastest_at_400_°C": "SiH(CH3)3 → Si(CH3)2 + CH4", "log10 of the calculated channels' forward rate per second at 200, 300 and 400 °C": {"ωB97M-V": [-21.5, -15.3, -10.8], "PBE0-D3(BJ)": [-20.0, -14.0, -9.5], "r²SCAN-D4": [-19.3, -13.0, -8.4], "ωB97M(2)": [-22.0, -15.7, -11.0], "CCSD(T)": [-21.1, -14.9, -10.3]}}}}, "simulated_growth": {"about": "Simulated every 25 °C. Growth is the metal's atoms a nm² in the last cycle, and counts from 0.15. It's unlimited, as in chemical vapour deposition, if it's over 30 or if a dose of the precursor by itself still deposits over a quarter as much after 200 to 1,900 s of it, on the shared steps, which lack any traps or routes that this cycle's add. That deposit may then still be changing, by tenfold or more. What one reactant deposits otherwise is named at about that share, and etching is a net loss of the metal. Such rates assume an endless supply of gas. Self-limited growth needn't be saturated, since the cycle may clear the residues that stop a reactant by itself. A window is where growth is self-limited, the metal's share of the deposit is within 9 at.% of the film's, the precursor doesn't go on depositing with its residues, and no foreign solid is named. One is named only if it's favoured at the end of every dose (in unlimited growth, of the precursor's), among the elements and the incomplete set of compounds, nearly all binary, that were calculated. The face also has to hold over one atom a nm² of each of its foreign elements, even if only in whole ligands, so a solid may be favoured within a window too. Of several, the one that gains most for each of its atoms is named, though another may be more stable. All four functionals put every checked deposition from a halide, a carbonyl or RuO4 too far uphill, by about half of its enthalpy's mean size, so a lack of growth, or etching, may be false even where they agree.", "doubt": "The precursor's carbon has no sink in the model's main runs, so any that stays shuts the face, and limits the growth by assumption. A lack of deposition by the precursor alone, or a window's upper end, is therefore no sign that it's stable. In the other limit, if its carbon can also become graphite with no barrier, which may be too easy, the precursor alone first goes on depositing at 525 °C in rev-vdW-DF2. Only bare C atoms and chains become graphite, so any other fragments can jam the face, and delay that by over 100 K. Near or below the simulated amounts of C*, DFT's layers rebuild the face or react, so their saturation is unsure, and a real face may go on reacting.", "rev-vdW-DF2": {"outcomes": {"50 to 650 °C": "no growth of Mo, with solid C favoured"}, "°C": [100, 150, 200, 250, 300, 350, 400], "Mo in a cycle": [0, 0, 0, 0, 0, 0, 0], "Mo from the precursor alone, with no sink for its carbon": [0, 0, 0, 0, 0, 0, 0], "Mo from the precursor alone, if its residues can form solids, and its carbon graphite, with no barrier": [0.0064, 0, 0, 0, 0, 0, 0], "C left in broken ligands by its first dose": [9.6, 9.5, 8.9, 8.9, 8.8, 8.6, 8.3], "at_400_°C_where_the_cycles_give_no_growth": {"left_on_each_nm2": {"Si*": 7.5, "C2*": 6.7, "SiCH3*": 2.9, "C*": 0.85}}}, "r²SCAN+rVV10": {"outcomes": {"50 to 650 °C": "no growth of Mo, with solid C favoured"}, "°C": [100, 150, 200, 250, 300, 350, 400], "Mo in a cycle": [0, 0, 0, 0, 0, 0, 0], "Mo from the precursor alone, with no sink for its carbon": [0, 0, 0, 0, 0, 0, 0], "Mo from the precursor alone, if its residues can form solids, and its carbon graphite, with no barrier": [0, 0, 0, 0, 0, 0, 0], "C left in broken ligands by its first dose": [8.2, 11, 9.1, 8.9, 8.9, 8.8, 8.7], "at_400_°C_where_the_cycles_give_no_growth": {"left_on_each_nm2": {"Si*": 12, "C2*": 7.0, "SiCH3*": 0.81, "C*": 0.39}}}, "optB88-vdW": {"outcomes": {"50 to 650 °C": "no growth of Mo, with solid C favoured"}, "°C": [100, 150, 200, 250, 300, 350, 400], "Mo in a cycle": [0, 0, 0, 0, 0, 0, 0], "Mo from the precursor alone, with no sink for its carbon": [0, 0, 0, 0, 0, 0, 0], "Mo from the precursor alone, if its residues can form solids, and its carbon graphite, with no barrier": [0.027, 0, 0, 0, 0, 0, 0], "C left in broken ligands by its first dose": [10, 9.2, 8.9, 8.9, 8.8, 8.6, 8.1], "at_400_°C_where_the_cycles_give_no_growth": {"left_on_each_nm2": {"C2*": 6.6, "Si*": 6.5, "SiCH3*": 3.1, "C*": 1.0}}}, "RPBE": {"outcomes": {"50 to 125 °C": "no growth of Mo, with solid Mo2C favoured", "150 to 650 °C": "no growth of Mo, with solid C favoured"}, "°C": [100, 150, 200, 250, 300, 350, 400], "Mo in a cycle": [0, 0, 0, 0, 0, 0, 0], "Mo from the precursor alone, with no sink for its carbon": [0, 0, 0, 0, 0, 0, 0], "Mo from the precursor alone, if its residues can form solids, and its carbon graphite, with no barrier": [0, 0, 0, 0, 0, 0, 0], "C left in broken ligands by its first dose": [2.9, 2.5, 2.5, 2.6, 2.0, 1.5, 1.1], "at_400_°C_where_the_cycles_give_no_growth": {"left_on_each_nm2": {"C2*": 6.7, "Si*": 6.2, "SiCH3*": 2.8, "C*": 0.63}}}, "rev-vdW-DF2, if every adsorbate crowds every other": {"50 °C": "no growth of Mo, with solid MoC favoured", "75 to 350 °C": "no growth of Mo, with solid C favoured", "375 to 450 °C": "no growth of Mo, with solid MoC favoured", "475 to 650 °C": "no growth of Mo, with solid C favoured"}}, "one_simulated_cycle": {"about": "Cycle 100 of rev-vdW-DF2's simulation at 400 °C, on each nm². Only the largest amounts are given.", "doses": [{"dose": "Mo(N(CH3)2)4", "gases_given_off_less_taken_up": {}, "left_after_its_purge": {"Si*": 7.5, "C2*": 6.7, "SiCH3*": 2.9, "C*": 0.85}}, {"dose": "SiH(CH3)3", "gases_given_off_less_taken_up": {"CH3(g)": 0.0085}, "left_after_its_purge": {"Si*": 7.5, "C2*": 6.7, "SiCH3*": 2.9, "C*": 0.85}}]}, "simulated_window_up_to_400_°C": {"rev-vdW-DF2": "none", "r²SCAN+rVV10": "none", "optB88-vdW": "none", "RPBE": "none", "agreement": "No functional has one.", "rev-vdW-DF2, if every adsorbate crowds every other": "none"}}